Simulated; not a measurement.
{"formula": "PtVS4", "space_group": "P1", "property": "relaxed structure and formation energy", "method": {"name": "r²SCAN+rVV10", "program": "dft", "known_error": "On layered crystals in our tests, it missed measured formation enthalpies by 0.08 eV per atom and volumes by 1.9% on average. Its competing phases and elements may have used any of our builds. Put on one zero, their energies agreed within 0.13 meV per atom in nine of ten, but about one magnetic run in fifty ended in another state."}, "notes": ["The values with spin–orbit coupling rest on a further run, with no atom moved and the spins started along c. All the others leave it out.", "The hull is built from a list of measured and predicted phases of these elements, in the same method. Most of those were relaxed by a learned potential and then loosely by DFT, which in a few left the potential's cell as it was.", "In our tests the cohesive energies of 22 transition metals missed by 0.4 eV per atom on average, and a compound carries its elements' errors in proportion.", "A label such as S1 counts that element's sites, in the structure's order.", "The formation energy is relative to fcc Pt, bcc V and orthorhombic S₈.", "Our list of phases has no other structure of this formula, so none was compared.", "Its gap is called direct or indirect in the zone of the magnetic cell, which is twice as large as the crystal's primitive cell and folds its bands.", "Without a U, the gap in r²SCAN+rVV10 of a compound with moments on an open d shell can be several times too narrow.", "r²SCAN+rVV10 can choose the wrong magnetic order, or give one to a crystal that really has none."], "caution": "Some of these results are doubtful; see the notes after them.", "structure": {"cell": {"a": 3.425, "b": 5.812, "c": 6.084, "alpha": 99.03, "beta": 105.39, "gamma": 92.63}, "sites": [["Pt", "1a", 0, 0, 0], ["V", "1a", 0.4147, 0.4601, 0.0148], ["S", "1a", 0.0854, 0.37, 0.2649], ["S", "1a", 0.3919, 0.1149, 0.7592], ["S", "1a", 0.5953, 0.8617, 0.2221], ["S", "1a", 0.8592, 0.6146, 0.787]], "relaxed_in": "r²SCAN+rVV10", "before_relaxation": {"source": "a calculated one from the Alexandria database", "space_group": "P1", "cell": {"a": 3.425, "b": 5.818, "c": 6.581, "alpha": 98.7, "beta": 104.64, "gamma": 91.59}, "sites": [["Pt", "1a", 0, 0, 0], ["V", "1a", 0.4513, 0.445, 0.009], ["S", "1a", 0.0951, 0.369, 0.2475], ["S", "1a", 0.3889, 0.1112, 0.7662], ["S", "1a", 0.5918, 0.8515, 0.2003], ["S", "1a", 0.8782, 0.6113, 0.8085]]}}, "values": {"formation_energy_eV_per_atom": -0.68, "energy_above_hull_meV_per_atom": 73, "cohesive_energy_eV_per_atom": 4.57, "band_gap_eV": 0.36, "gap_is_direct": false, "least_direct_gap_eV": 0.39, "density_g_per_cm3": 5.41, "volume_Å3_per_atom": 19.14, "magnetic_order": "antiferromagnetic", "kind_of_order_is_decided_in_this_method": false, "net_moment_μB_per_formula_unit": 0.0, "formation_energy_with_spin_orbit_eV_per_atom": -0.682, "band_gap_with_spin_orbit_eV": 0.35, "dimensions_of_bonding": 2, "is_polar": true, "nearest_neighbours_Å": {"V–S": 2.23, "Pt–S": 2.36}, "neighbours": {"Pt": "6 S at 2.36 to 2.43 Å and 1 V at 2.95 Å [PtS₆ octahedron, angles 84 to 98°]", "V": "6 S at 2.23 to 2.54 Å and 1 Pt at 2.95 Å [VS₆ octahedron, uneven bonds, angles 79 to 106°]", "S1": "2 V at 2.23 and 2.52 Å and 1 Pt at 2.43 Å", "S2": "1 V at 2.32 Å and 2 Pt at 2.38 and 2.40 Å", "S3": "2 Pt at 2.37 and 2.38 Å and 1 V at 2.44 Å", "S4": "2 V at 2.34 and 2.54 Å and 1 Pt at 2.36 Å"}, "shortest_distances_of_other_pairs_Å": {"Pt–Pt": 3.43, "V–V": 3.43}, "lowest_mixture_of_other_formulas": [{"formula": "PtS2", "space_group": "P-3m1", "share_of_atoms": 0.5, "formation_energy_eV_per_atom": -0.444, "structure_is_from": "the Materials Project"}, {"formula": "V5S8", "space_group": "C2/m", "share_of_atoms": 0.361, "formation_energy_eV_per_atom": -1.218, "structure_is_from": "the Materials Project"}, {"formula": "VS4", "space_group": "C2/c", "share_of_atoms": 0.139, "formation_energy_eV_per_atom": -0.661, "structure_is_from": "the Materials Project"}], "energy_above_that_mixture_meV_per_atom": 73}, "notes_on_the_results": {"notes": ["DFT reaches this structure both by itself and after a learned potential has taken the relaxation's first steps. No distortion of lower symmetry was looked for, except any that an order of spins or orbitals brings, so the crystal may be unstable against one.", "Through its 6 S, Pt shares edges with 2 Pt and 4 V. Through its 6 S, V shares edges with 4 Pt and 2 V.", "The strongest bonds, judged by their lengths, form layers, and the shortest contact between those is S–S at 3.49 Å.", "The magnetic order is undecided, since the lowest states are too close to rank with confidence.", "The gap depends on the order: in r²SCAN+rVV10 and on the same k-points, another state, with a net moment of 1.0 μB per formula unit, has a gap that is 0.19 eV narrower.", "Spin–orbit coupling changes the gap by at most a third, and on average narrows the direct gaps by under a third of the least one, so the bands are taken not to be inverted by it."]}, "run_times": {"relaxation_and_ground_state": ["The learned potential PET-OMat, first guess at the structure, which DFT may not use (6 atoms): 8 s on 4 vCPUs (AMD EPYC).", "r²SCAN+rVV10 single point, 7 runs (6 atoms): from 10 s (120 k-points, light settings) to 26 s (84 k-points, spin-polarised) on 4 vCPUs (AMD EPYC), summing to 2.0 min.", "r²SCAN+rVV10 single point, 19 runs (spin-polarised): from 6 s (12 atoms, 64 k-points, light settings) to 23 s (12 atoms, 150 k-points, light settings) on 16 vCPUs (AMD EPYC), summing to 4.0 min.", "r²SCAN+rVV10 relaxation, 8 runs (spin-polarised): from 7 s (6 atoms, 84 k-points, 2 steps) to 38 s (6 atoms, 330 k-points, 6 steps) on 16 vCPUs (AMD EPYC), summing to 3.3 min.", "r²SCAN+rVV10 single point with band energies, 4 runs (12 atoms, spin-polarised): from 13 s (64 k-points, bands at 12 k-points) to 63 s (165 k-points, bands at 307 k-points) on 16 vCPUs (AMD EPYC), summing to 1.9 min.", "r²SCAN+rVV10+SOC single point with band energies, 2 runs (12 atoms, 64 k-points): 27 s (bands at 12 k-points) and 28 s (with a search for the band edges over many further k-points) on 16 vCPUs (AMD EPYC).", "Together these used 2.8 vCPU-hours."]}}